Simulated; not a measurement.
{"formula": "RbNa2AcCl6", "space_group": "R3", "property": "effective masses", "method": {"name": "r²SCAN+rVV10 without spin–orbit coupling or phonons, as the bare bands' conductivity masses, averaged over each edge's carriers at 300 K", "program": "The DFT code and BoltzTraP2 26.3.1"}, "notes": ["A carrier's mass is the harmonic mean over directions.", "The distance to the next band is the least at one k-point, among the states within 0.1 eV of the edge.", "Coordinates of k are in the reciprocal axes of the conventional cell.", "The remaining notes are on the crystal's structure and ground state.", "The gap of a halide in r²SCAN+rVV10 is typically 25 to 35% too narrow, by our tests."], "caution": "Some of these results are doubtful; see the notes after them.", "structure": {"cell": {"a": 7.338, "c": 18.928}, "sites": [["Rb", "3a", 0, 0, 0], ["Na", "3a", 0, 0, 0.2187], ["Na", "3a", 0, 0, 0.7277], ["Ac", "3a", 0, 0, 0.5219], ["Cl", "9b", 0.0381, 0.3417, 0.7991], ["Cl", "9b", 0.097, 0.7466, 0.295]], "relaxed_in": "r²SCAN+rVV10", "starting_structure": "a calculated one from the Alexandria database"}, "values": {"electron_mass_mₑ": 0.47, "electron_masses_by_direction_mₑ": {"in the ab plane": 0.48, "along c": 0.46}, "electron_density_of_states_mass_mₑ": 0.46, "effective_density_of_conduction_states_at_300_K_per_cm3": 7.9e+18, "conduction_bottom_at": "Γ", "distance_to_the_next_conduction_band_eV": 0.59, "hole_mass_mₑ": 12, "hole_masses_by_direction_mₑ": {"in the ab plane": 9.3, "along c": 22}, "hole_density_of_states_mass_mₑ": 17, "effective_density_of_valence_states_at_300_K_per_cm3": 1.7e+21, "valence_top_at": "zone-boundary point k = (0, 0.5, 1)", "distance_to_the_next_valence_band_eV": 0.0}, "ground_state": {"method": "r²SCAN+rVV10", "program": "dft", "energy_above_hull_meV_per_atom": 88, "magnetic_order": "none"}, "notes_on_the_results": {"on_the_method": {"known_error": "We have no test on bands as narrow as its holes', whose masses depend strongly on the functional, and whose real carriers often hop as small polarons, while in our tests the electrons' masses of 12 semiconductors were 8% off HSE06's."}}, "run_times": {"this_property": ["r²SCAN+rVV10 single point with band energies (10 atoms, 3×3×3 k-mesh, bands at 40 k-points): 58 s on 4 vCPUs (Intel Xeon).", "r²SCAN+rVV10 single point with band energies, 4 runs (10 atoms, 3×3×3 k-mesh): from 34 s (bands at 111 k-points) to 1.8 min (bands at 320 k-points) on 16 vCPUs (Intel Xeon), summing to 4.6 min.", "BoltzTraP2, band interpolation and Boltzmann transport (10 atoms, 9 bands, 365 irreducible k-points): 10 s on 4 vCPUs (AMD EPYC).", "Together these used 78 vCPU-minutes."]}}